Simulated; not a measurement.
{"formula": "C9H16O4", "space_group": "P-1", "property": "relaxed structure and formation energy", "method": {"name": "r²SCAN+rVV10", "program": "dft", "known_error": "On molecular and organic crystals with hydrogen in our tests, none with a Hubbard U, it put 14 formation energies 0.1 eV per atom below their measured enthalpies, and made volumes 5% too small, on average. Its competing phases and elements may have used any of our builds. Put on one zero, their energies agreed within 0.13 meV per atom in nine of ten, but about one magnetic run in fifty ended in another state."}, "notes": ["The hull is built from a list of measured and predicted phases of these elements, in the same method. Most of those were relaxed by a learned potential and then loosely by DFT, which in a few left the potential's cell as it was.", "The formation energy leaves out zero-point energy, which matters with so much hydrogen.", "The cohesive energy is relative to free atoms, and not to free molecules.", "An organic compound can lie far above the hull and still keep, since its bonds change only over high barriers.", "The groups are judged by their atoms' distances, and leave out bonds to metals.", "A label such as C1 counts that element's sites, in the structure's order.", "The formation energy is relative to graphite, H₂ molecules and O₂ molecules.", "Our list of phases has no other structure of this formula, so none was compared.", "In a crystal of molecules, the gap in r²SCAN+rVV10 was typically 35 to 45% narrower than by G₀W₀ in our tests."], "structure": {"cell": {"a": 7.225, "b": 7.789, "c": 8.418, "alpha": 89.65, "beta": 106.69, "gamma": 90.89}, "sites": [["C", "2i", 0.0121, 0.2658, 0.363], ["C", "2i", 0.0795, 0.1726, 0.2301], ["C", "2i", 0.0809, 0.8366, 0.9286], ["C", "2i", 0.174, 0.8109, 0.6128], ["C", "2i", 0.2304, 0.7038, 0.4828], ["C", "2i", 0.267, 0.9108, 0.913], ["C", "2i", 0.3326, 0.8181, 0.7782], ["C", "2i", 0.4103, 0.7669, 0.4411], ["C", "2i", 0.4597, 0.6635, 0.3093], ["H", "2i", 0.0125, 0.5995, 0.6737], ["H", "2i", 0.1271, 0.2639, 0.4804], ["H", "2i", 0.1149, 0.0394, 0.269], ["H", "2i", 0.11, 0.7003, 0.3689], ["H", "2i", 0.1357, 0.3494, 0.9389], ["H", "2i", 0.1462, 0.9434, 0.5667], ["H", "2i", 0.2067, 0.235, 0.2092], ["H", "2i", 0.2405, 0.0457, 0.8767], ["H", "2i", 0.2515, 0.5711, 0.5272], ["H", "2i", 0.3083, 0.459, 0.0486], ["H", "2i", 0.3762, 0.906, 0.033], ["H", "2i", 0.3746, 0.6871, 0.819], ["H", "2i", 0.3593, 0.336, 0.8254], ["H", "2i", 0.3984, 0.901, 0.4002], ["H", "2i", 0.4614, 0.8847, 0.7643], ["H", "2i", 0.4626, 0.2382, 0.45], ["O", "2i", 0.0628, 0.7863, 0.0618], ["O", "2i", 0.2466, 0.422, 0.9344], ["O", "2i", 0.385, 0.5247, 0.2587], ["O", "2i", 0.403, 0.2624, 0.7434]], "relaxed_in": "r²SCAN+rVV10", "before_relaxation": {"source": "a measured one from the Crystallography Open Database", "space_group": "P-1", "cell": {"a": 7.464, "b": 7.994, "c": 8.482, "alpha": 90.85, "beta": 106.9, "gamma": 90.78}, "sites": [["C", "2i", 0.0034, 0.2707, 0.3687], ["C", "2i", 0.0723, 0.1793, 0.2376], ["C", "2i", 0.0817, 0.836, 0.9226], ["C", "2i", 0.1769, 0.8059, 0.6099], ["C", "2i", 0.2356, 0.7025, 0.4802], ["C", "2i", 0.263, 0.9082, 0.9091], ["C", "2i", 0.3289, 0.8146, 0.7764], ["C", "2i", 0.4086, 0.7691, 0.4405], ["C", "2i", 0.461, 0.6688, 0.3098], ["H", "2i", 0.0185, 0.6108, 0.6623], ["H", "2i", 0.1026, 0.2685, 0.4755], ["H", "2i", 0.1148, 0.0664, 0.2764], ["H", "2i", 0.1301, 0.6978, 0.3774], ["H", "2i", 0.147, 0.343, 0.94], ["H", "2i", 0.1506, 0.9223, 0.5688], ["H", "2i", 0.1802, 0.2418, 0.2202], ["H", "2i", 0.2466, 0.0278, 0.8808], ["H", "2i", 0.2592, 0.5866, 0.5196], ["H", "2i", 0.296, 0.445, 0.025], ["H", "2i", 0.3599, 0.9009, 0.0168], ["H", "2i", 0.3642, 0.6996, 0.8135], ["H", "2i", 0.371, 0.3188, 0.8036], ["H", "2i", 0.3866, 0.886, 0.4037], ["H", "2i", 0.4416, 0.8722, 0.7629], ["H", "2i", 0.4847, 0.2294, 0.4576], ["O", "2i", 0.0612, 0.7932, 0.054], ["O", "2i", 0.2451, 0.4101, 0.9317], ["O", "2i", 0.3911, 0.5342, 0.255], ["O", "2i", 0.4037, 0.2562, 0.7368]]}}, "values": {"formation_energy_eV_per_atom": -0.436, "energy_above_hull_meV_per_atom": 95, "cohesive_energy_eV_per_atom": 4.51, "band_gap_eV": 4.29, "gap_is_direct": true, "least_direct_gap_eV": 4.29, "density_g_per_cm3": 1.38, "volume_Å3_per_atom": 7.82, "magnetic_order": "none", "covalent_groups_of_non_metals_per_formula_unit": {"C9H14O3": 1, "H2O": 1}, "dimensions_of_bonding": 0, "is_polar": false, "nearest_neighbours_Å": {"H–O": 0.98, "C–H": 1.09, "C–O": 1.22}, "neighbours": {"C1, C2, C5, C6, C7 and C8": "2 H at 1.09 to 1.10 Å (106 to 109° apart) and 2 C at 1.50 to 1.54 Å (C–C–C 110 to 115°)", "C3": "1 O at 1.23 Å and 2 C at 1.50 Å", "C4": "1 H at 1.10 Å and 3 C at 1.53 Å", "C9": "2 O at 1.22 and 1.32 Å (124° apart) and 1 C at 1.50 Å", "H1, H2, H3, H4, H6, H7, H8, H9, H11, H12, H14, H15 and H16": "1 C at 1.09 to 1.10 Å", "H5 and H10": "1 O at 0.98 Å, facing 1 O at 1.77 Å (O–H···O 171 to 177°)", "H13": "1 O at 1.02 Å, facing 1 O at 1.55 Å (O–H···O 166°)", "O1 and O3": "1 C at 1.22 to 1.23 Å", "O2": "2 H at 0.98 Å (106° apart)", "O4": "1 H at 1.02 Å and 1 C at 1.32 Å"}, "lowest_mixture_of_other_formulas": [{"formula": "H2O", "space_group": "R-3", "share_of_atoms": 0.414, "formation_energy_eV_per_atom": -1.067, "structure_is_from": "the Materials Project"}, {"formula": "CH4", "space_group": "I-43m", "share_of_atoms": 0.345, "formation_energy_eV_per_atom": -0.258, "structure_is_from": "the Materials Project"}, {"formula": "C", "share_of_atoms": 0.241}], "energy_above_that_mixture_meV_per_atom": 95}, "measured": ["Measured at 100 K: a = 7.464 Å, b = 7.994 Å, c = 8.482 Å, α = 90.85°, β = 106.90° and γ = 90.78° (Witko et al., Acta Crystallographica E, 2007; COD 2212632). The relaxed volume is 6.3% smaller. In the measured cell, the relaxed fractional coordinates put every atom but H within 0.11 Å of its measured place, and every H within 0.27 Å. A measured place of H is often rough, above all where it was found with X-rays, which hardly see H and put it too near the atom that it is bonded to."], "notes_on_the_results": {"notes": ["DFT reaches this structure both by itself and after a learned potential has taken the relaxation's first steps. No distortion of lower symmetry was looked for, except any that an order of spins or orbitals brings, so the crystal may be unstable against one.", "Its volume ends 6% smaller than in the measured structure from which it began. The calculation leaves out thermal and zero-point expansion.", "The strongest bonds, judged by their lengths, form separate C₉H₁₄O₃ and H₂O groups, and the shortest contact between those is H–O at 1.55 Å. Between atoms other than H it is O–O at 2.55 Å.", "No moments survive from a start with parallel spins.", "The band gap is direct, at the zone-boundary point k = (0.5, 0, 0). The conduction bands are as low at Γ, to within 0.01 eV. Here k is in the reciprocal axes of the conventional cell."]}, "run_times": {"relaxation_and_ground_state": ["The learned potential PET-MAD, first guess at the structure, which DFT may not use (58 atoms): 41 s on 4 vCPUs (AMD EPYC).", "r²SCAN+rVV10 single point, 2 runs (58 atoms, 3×3×3 k-mesh, spin-polarised): 11 to 13 s each on 16 vCPUs (AMD EPYC).", "r²SCAN+rVV10 relaxation, 4 runs (58 atoms): from 10 s (24 k-points, 2 steps) to 31 s (3×3×3 k-mesh, 15 steps) on 16 vCPUs (AMD EPYC), summing to 71 s.", "r²SCAN+rVV10 single point with band energies, 3 runs (58 atoms, 24 k-points): from 9 s (bands at 30 k-points) to 18 s (bands at 107 k-points) on 16 vCPUs (AMD EPYC), summing to 41 s.", "Together these used 39 vCPU-minutes."]}}